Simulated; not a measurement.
{"material": "amorphous Zr₆₇Cu₃₃", "family": "amorphous metals", "design": {"base": "Zr", "second": "Cu", "second_percent": 33, "third": null, "third_percent": 0, "fourth": null, "fourth_percent": 0}, "nominal_atomic_percent": {"Cu": 33.0, "Zr": 67.0}, "method": "One cell of this glass, which learned potentials quenched from the melt and DFT then relaxed. One cell's values scatter about the glass's. So fast a quench leaves more disorder than a real glass has, and the composition may really crystallise or unmix. VASP then calculated the cells in r²SCAN at one k-point, without spin. A cell counts as relaxed if no force is over 0.15 eV/Å. For the moduli, our DFT code relaxed the atoms of this cell further, to a tolerance of 0.01 eV/Å, in r²SCAN at one k-point, at VASP's volume and with spin treated as in VASP. Atoms moved by up to 0.26 Å, so the moduli are of a slightly different structure from the other values'. Our DFT code then relaxed the atoms again under each of six strains, at ±1%. A cell gives no moduli if an atom then moves by over 0.15 Å. One k-point is coarse for a metal, so a finer mesh could move the moduli either way. The moduli are Voigt's averages, an upper bound. Neighbours are counted within the mean of their solid-angle shells, and their means are over the atoms. The mean bond length averages each kind of bond's median. The formation energy is from the elements' crystals and molecules, whose runs had their own cutoff and k-meshes, with no correction.", "check_against_measurements": {"summary": "Against measurements on amorphous metals, this method's mean error, and its root-mean-square error in a change, were: density 3% high and 9% (31 cases); Young's modulus 9% low and 17% (58 cases, and 2 with no value). Over amorphous materials of all sorts, they were 1% high and 2% for 50 bond lengths, and 1% high and 13% for 53 coordination numbers. No formation energy or thermal conductivity was compared. Magnetisations were compared almost only for alloys rich in Fe, Co and Ni. The spins start parallel, so a dilute alloy can keep a moment here and really be no ferromagnet, as Co₄₅Y₅₅ did, with 0.12 T. Moduli for which DFT relaxed the atoms under strain, as here, weren't compared with measurements. In those that were, a learned potential proposed how the atoms shift, which relaxes them less fully, and so gives stiffer values. So this record's method is probably further below measured moduli, on average, than that comparison shows.", "properties": {"density": {"bar": "missed, with an error in a change of 9%, against a bar of 5.5% and 80% for predicting no change", "least_change_taken_as_resolved": "10%"}, "Young's modulus": {"bar": "unchecked", "least_change_taken_as_resolved": "22%"}}}, "atoms_in_the_cell": {"Cu": 32, "Zr": 65}, "density_g_per_cm3": 7.026, "youngs_modulus_gpa": 62.162, "mean_coordination": 12.0, "mean_bond_length_angstrom": 3.006, "formation_energy_ev_per_atom": -0.001, "bulk_modulus_gpa": 103.624, "shear_modulus_gpa": 22.2, "failures": [], "structure_from_the_learned_potential": {"cubic_cell_side_angstrom": 12.353, "positions_angstrom": {"Cu": [[7.57, 4.133, 8.888], [7.875, 10.273, 0.41], [3.016, 3.347, 9.336], [8.798, 11.027, 2.529], [5.891, 6.218, 3.8], [9.416, 8.485, 11.708], [2.471, 12.061, 6.305], [7.085, 4.087, 2.937], [9.937, 6.312, 0.492], [5.242, 8.79, 9.519], [6.669, 12.288, 11.555], [5.589, 5.423, 1.337], [11.526, 3.051, 2.616], [7.248, 0.115, 9.067], [1.504, 8.292, 2.511], [11.766, 6.506, 11.072], [0.612, 3.571, 8.54], [4.709, 4.925, 9.789], [1.476, 3.882, 3.028], [7.51, 7.619, 5.612], [7.994, 1.736, 2.83], [9.133, 12.005, 10.647], [8.593, 0.589, 0.714], [3.723, 7.026, 8.697], [2.061, 12.346, 3.912], [0.247, 1.655, 4.31], [10.216, 1.006, 5.761], [11.378, 9.055, 7.026], [2.643, 8.617, 0.317], [4.01, 1.306, 2.716], [7.128, 7.612, 10.729], [4.64, 4.857, 5.448]], "Zr": [[10.534, 10.97, 0.182], [11.957, 6.316, 8.349], [11.617, 5.852, 2.776], [0.092, 1.553, 7.032], [3.612, 3.717, 12.337], [6.719, 9.336, 3.632], [3.061, 10.785, 1.846], [9.031, 8.194, 7.802], [1.426, 1.413, 1.735], [9.514, 3.463, 4.503], [11.333, 0.627, 9.637], [7.203, 7.635, 0.946], [11.236, 9.314, 9.869], [4.65, 11.625, 4.595], [6.273, 11.921, 1.946], [3.904, 0.645, 0.033], [1.638, 7.968, 7.038], [5.274, 3.459, 7.517], [3.794, 9.954, 7.547], [6.79, 10.058, 6.907], [4.17, 4.038, 3.045], [5.14, 9.816, 12.192], [5.303, 0.482, 7.171], [4.729, 7.534, 5.908], [2.88, 2.317, 5.444], [6.967, 4.806, 11.495], [2.285, 6.052, 1.301], [1.302, 2.168, 11.021], [2.576, 9.5, 4.704], [0.784, 10.831, 8.264], [9.277, 3.785, 1.096], [0.13, 4.35, 0.456], [12.147, 8.302, 4.527], [9.443, 9.684, 5.007], [4.573, 6.937, 11.56], [8.399, 2.148, 10.686], [6.379, 6.598, 8.44], [2.644, 0.888, 8.663], [7.713, 12.156, 4.943], [0.026, 10.732, 2.517], [12.295, 11.375, 5.383], [12.325, 8.427, 0.318], [10.287, 6.296, 5.64], [11.16, 1.527, 0.056], [7.659, 10.007, 10.013], [6.285, 2.432, 0.836], [9.296, 6.246, 10.044], [1.889, 5.591, 10.476], [0.146, 4.198, 5.417], [8.452, 6.3, 3.253], [9.94, 8.634, 2.159], [4.339, 7.891, 2.448], [5.402, 2.129, 10.165], [10.4, 0.636, 3.047], [8.035, 1.944, 7.174], [2.283, 6.298, 4.466], [10.954, 3.767, 10.453], [4.561, 11.397, 9.884], [2.583, 5.037, 7.324], [10.089, 4.009, 7.618], [7.414, 4.984, 5.964], [9.645, 11.321, 7.7], [1.201, 11.359, 11.557], [6.066, 2.26, 4.684], [2.222, 8.764, 10.108]]}}, "structure_relaxed_by_dft": {"cubic_cell_side_angstrom": 12.347, "positions_angstrom": {"Cu": [[7.515, 4.13, 8.897], [7.926, 10.29, 0.435], [2.973, 3.459, 9.507], [8.873, 10.933, 2.593], [5.858, 6.253, 3.761], [9.452, 8.499, 11.667], [2.434, 12.079, 6.215], [7.036, 4.124, 2.914], [9.681, 6.277, 0.528], [5.297, 8.817, 9.418], [6.63, 12.284, 11.581], [5.493, 5.507, 1.375], [11.565, 3.049, 2.597], [7.248, 0.141, 9.091], [1.556, 8.325, 2.469], [11.667, 6.307, 11.415], [0.582, 3.66, 8.925], [4.756, 4.948, 9.797], [1.533, 3.899, 2.875], [7.542, 7.563, 5.761], [7.957, 1.769, 2.835], [9.19, 12.043, 10.663], [8.565, 0.534, 0.76], [3.744, 6.981, 8.632], [1.979, 12.241, 3.883], [0.183, 1.588, 4.352], [10.353, 1.166, 5.95], [11.438, 9.086, 7.0], [2.687, 8.584, 0.213], [3.989, 1.177, 2.79], [7.148, 7.63, 10.69], [4.569, 4.812, 5.374]], "Zr": [[10.599, 10.999, 0.175], [11.874, 6.301, 8.48], [11.62, 5.818, 2.544], [0.338, 1.92, 7.022], [3.588, 3.74, 12.307], [6.807, 9.215, 3.77], [2.982, 10.793, 1.792], [9.09, 8.182, 7.931], [1.316, 1.314, 1.732], [9.477, 3.474, 4.52], [11.187, 0.78, 9.371], [7.183, 7.655, 0.958], [11.294, 9.325, 9.84], [4.668, 11.471, 4.611], [6.26, 11.767, 2.009], [3.938, 0.679, 0.145], [1.549, 7.946, 7.077], [5.189, 3.53, 7.508], [3.831, 10.02, 7.472], [6.818, 10.03, 6.98], [4.177, 3.94, 2.982], [5.134, 9.798, 12.128], [5.439, 0.493, 7.145], [4.662, 7.486, 5.916], [2.861, 2.35, 5.303], [6.958, 4.801, 11.586], [2.349, 6.066, 1.24], [1.339, 1.841, 10.923], [2.452, 9.521, 4.754], [0.966, 10.977, 8.294], [9.293, 3.717, 1.14], [0.369, 4.102, 0.352], [12.116, 8.172, 4.382], [9.474, 9.596, 5.046], [4.671, 6.924, 11.542], [8.331, 2.146, 10.716], [6.392, 6.585, 8.376], [2.857, 1.117, 8.402], [7.733, 12.123, 4.927], [12.254, 10.698, 2.629], [12.125, 11.385, 5.498], [0.044, 8.508, 0.281], [10.244, 6.332, 5.711], [11.08, 1.523, 0.025], [7.662, 10.041, 10.073], [6.256, 2.426, 0.874], [9.266, 6.23, 10.076], [1.895, 5.76, 10.482], [0.124, 4.287, 5.19], [8.527, 6.271, 3.28], [9.953, 8.59, 2.058], [4.363, 8.061, 2.417], [5.371, 2.19, 10.215], [10.347, 0.668, 3.07], [8.046, 1.986, 7.172], [2.326, 6.299, 4.408], [10.79, 3.716, 10.495], [4.501, 11.43, 9.833], [2.405, 4.974, 7.275], [10.151, 4.009, 7.591], [7.324, 4.938, 5.907], [9.541, 11.295, 7.678], [1.264, 11.204, 11.484], [6.052, 2.207, 4.668], [2.333, 8.805, 9.999]]}}, "run_times": ["tight r²SCAN relaxation in our DFT code, 6 runs (97 to 103 atoms): 71 to 141 s each on 16 vCPUs (AMD EPYC, Intel Xeon).", "r²SCAN relaxations in our DFT code at a strain of each sign, 21 runs (97 to 103 atoms): 78 to 438 s each on 16 vCPUs (AMD EPYC, Intel Xeon)."]}